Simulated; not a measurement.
{"material": "amorphous SiO₂/largely crystalline HfO₂ with an oxide layer of 75% V and 25% Mg", "family": "dipole layers between amorphous silica and largely crystalline hafnia", "design": {"dopant": "Mg", "codopant": "V", "share": 75}, "added_cations_1e14_per_cm2": {"Mg": 1.81, "V": 5.44}, "method": "Learned potentials made this structure. NEP89 quenched the two films, and PET-MAD relaxed them, and then, with every mass set to 25 u, melted the middle of the stack at 5000 K, held it at 3200 K for 4.5 ps, cooled it to 1400 K in 9 ps and then to 100 K, and relaxed it. r²SCAN at 500 eV (PAW, Γ point, dipole correction) then relaxed it for up to 12 steps, towards 0.12 eV/Å. Atoms tagged 0 stayed where the potentials put them, and those tagged 2 moved as one body. The undoped stacks' and crystalline oxides' values were calculated beforehand in the DFT code, with the same PAW files. A threshold shift is the vacuum step of a blank, which is the same stack with a layer of HfO₂, less this stack's.", "check_against_measurements": "This method missed its check: for six elements, differences between mean shifts were 0.32 V off, where 0.25 was allowed and predicting no change gives 0.44. That supports a large change's direction, and not its size. The other quantities are unchecked. No measured shift was compared for V.", "limits": "There is no silicon channel, gate metal or fixed charge, and the layer was put at the interface by hand. The potentials have no explicit long-range electrostatics. PET-MAD's energies favour large dipoles more than r²SCAN's do, so it probably exaggerates differences between layers. The slab's free faces can set its gap. The melt's height is fixed by an assumed volume for each oxide, which the added thickness mostly repeats.", "note": "This is one small glass. Its step scatters from glass to glass by 0.6 to 1.2 V, depending on the layer, so only the mean of many is a prediction. A state's shares are as the DFT code divides it among the atoms, and another division would give other shares.", "zero_of_the_shifts": "The blank only adds HfO₂ to HfO₂, which should shift nothing, yet its vacuum step lies 0.26 ± 0.05 V from that of the stack with no layer, for an unknown cause. So the zero of these shifts is unsure by about that much, and those from the blank were mostly more negative than the measured ones. This layer's mean shift is negative from the blank and positive from the stack with no layer, so the calculation doesn't show which way it moves a threshold.", "threshold_shift_of_all_cells_V": {"mean": -0.154, "standard_error": 0.07, "cells": 122, "mean_from_the_stack_with_no_layer": 0.121}, "r2SCAN": {"vacuum_step_hafnia_less_silica_eV": -1.609, "slab_gap_eV": 2.51, "highest_filled_state_shares": {"O": 0.95, "Si": 0.0, "Hf": 0.05, "V": 0.0, "Mg": 0.0}, "lowest_empty_state_shares": {"O": 0.28, "Si": 0.0, "Hf": 0.02, "V": 0.7, "Mg": 0.0}, "threshold_shift_V": -0.296, "largest_force_left_eV_per_angstrom": 0.206, "dopants": {"Mg": {"effective_coordination_number": 4.22, "oxygen_bond_angstrom": 2.018, "share_of_its_oxygens_on_Si": 0.11, "share_of_its_oxygens_on_Hf": 0.56}, "V": {"effective_coordination_number": 3.65, "oxygen_bond_angstrom": 1.704, "share_of_its_oxygens_on_Si": 0.23, "share_of_its_oxygens_on_Hf": 0.36}}, "Si_O_Si_bridges": 44, "oxygens_on_one_Si": 8, "O_O_bonds": 0}, "structure_from_the_learned_potentials": {"cell_angstrom": [10.5, 10.5, 30.0], "elements": "O O O O O Si O Si O O O O Si O Si O Si O Si O O O O Si O Si Si Si O Si O O O Si O Si Si O Si Si O O Si O O Si O Si O O O O O O O Si Si O O O O Si O O O O O O Si O O Si O Hf O O O O Hf Hf O O Hf O O Hf O O Hf O Hf O O O O O Hf O Hf O O O O O O O Hf O O O Hf Hf Hf O O Hf O Hf Hf O O O Hf Hf Hf O O O O O O Hf Hf Hf O O Hf O O O O O O Hf V O Mg V O O V O O O V V O V O O O O Mg O O O O O O", "tags": "0001011101010110011000000001011011100000001011011100110001011111101111011222212112112211212122221211222212212112211212122211112221121112111112121111111111111111111111111", "positions_angstrom": [[1.98, 3.914, 8.132], [7.871, 2.614, 8.25], [5.545, 5.747, 6.754], [4.748, 7.803, 10.208], [4.013, 0.08, 6.173], [0.695, 1.901, 12.019], [3.647, 2.687, 10.915], [0.304, 5.048, 11.708], [9.98, 6.447, 5.372], [3.094, 4.881, 18.464], [4.756, 4.007, 8.521], [7.035, 5.449, 12.25], [0.583, 4.335, 8.861], [6.856, 9.394, 10.292], [4.024, 8.518, 11.464], [0.914, 9.46, 9.111], [7.845, 2.907, 6.634], [0.148, 3.432, 11.838], [2.034, 10.485, 9.771], [8.814, 4.104, 6.113], [8.344, 1.584, 5.799], [6.611, 7.559, 8.431], [1.002, 4.284, 5.718], [5.262, 9.753, 6.79], [1.362, 9.98, 6.597], [8.335, 0.04, 6.321], [10.143, 5.045, 6.212], [8.389, 1.396, 12.132], [5.351, 8.254, 6.166], [3.659, 7.467, 16.521], [9.912, 1.162, 12.685], [2.798, 0.661, 8.425], [9.57, 5.963, 12.228], [6.812, 9.302, 11.916], [7.704, 2.828, 12.52], [9.176, 7.733, 6.01], [5.084, 4.227, 6.952], [10.095, 8.07, 7.307], [2.203, 3.553, 6.544], [0.196, 9.522, 7.662], [6.27, 3.27, 6.384], [4.989, 9.603, 8.377], [7.24, 4.027, 11.531], [9.394, 0.018, 7.576], [8.568, 1.475, 10.502], [4.442, 3.924, 10.11], [2.123, 1.965, 6.239], [3.163, 5.686, 12.129], [7.489, 0.123, 12.509], [3.645, 5.256, 10.619], [6.756, 10.362, 6.661], [8.835, 9.25, 5.392], [3.447, 7.274, 12.343], [5.225, 9.224, 12.328], [10.26, 2.956, 9.034], [2.582, 0.539, 6.826], [6.294, 7.138, 6.883], [2.968, 9.616, 10.832], [7.734, 7.048, 6.202], [4.24, 8.848, 15.895], [8.351, 4.119, 10.346], [8.131, 6.515, 12.761], [7.696, 8.001, 12.339], [1.602, 5.539, 12.509], [1.261, 1.102, 10.706], [10.331, 5.324, 7.814], [5.863, 3.699, 10.816], [0.693, 5.258, 10.16], [8.76, 2.755, 9.549], [4.999, 7.268, 17.495], [3.7, 4.014, 6.135], [5.826, 8.612, 9.332], [3.598, 7.219, 19.612], [1.814, 7.455, 23.1], [5.311, 0.772, 24.628], [0.063, 1.085, 22.802], [5.31, 3.579, 24.566], [1.923, 4.934, 20.629], [8.814, 2.204, 23.096], [5.321, 1.118, 19.246], [8.824, 2.689, 20.902], [1.811, 0.772, 24.623], [3.453, 3.563, 20.338], [8.939, 10.334, 20.633], [5.315, 8.832, 24.574], [5.314, 7.456, 23.105], [1.575, 7.666, 20.955], [0.12, 7.964, 18.825], [3.564, 10.12, 24.2], [0.088, 0.268, 18.668], [0.065, 10.122, 24.198], [7.43, 5.414, 19.612], [3.563, 1.086, 22.808], [8.814, 6.019, 24.626], [5.309, 6.018, 24.628], [7.067, 8.864, 22.623], [8.737, 1.274, 19.17], [0.063, 6.338, 22.806], [5.813, 9.145, 17.295], [5.584, 7.686, 20.965], [1.812, 6.018, 24.621], [3.563, 6.339, 22.806], [1.81, 3.579, 24.561], [7.063, 6.34, 22.813], [7.354, 9.612, 16.045], [3.557, 3.608, 22.611], [0.061, 4.868, 24.19], [5.382, 10.292, 20.879], [0.063, 8.859, 22.62], [10.248, 5.498, 19.64], [0.237, 3.737, 20.554], [3.559, 4.869, 24.192], [5.312, 2.204, 23.099], [10.069, 2.959, 18.712], [5.095, 4.83, 20.479], [7.064, 10.122, 24.204], [3.726, 3.223, 16.126], [1.812, 2.204, 23.092], [7.111, 9.178, 20.547], [1.816, 8.83, 24.569], [8.812, 3.58, 24.564], [0.058, 3.61, 22.607], [1.751, 6.466, 19.266], [5.489, 6.407, 19.285], [0.299, 9.302, 20.433], [0.646, 2.218, 16.218], [7.061, 3.613, 22.613], [7.063, 1.089, 22.814], [8.815, 8.831, 24.578], [5.614, 0.849, 16.922], [2.056, 10.141, 20.447], [7.061, 4.869, 24.197], [6.859, 3.726, 20.543], [3.696, 9.052, 20.491], [8.755, 7.763, 20.916], [8.818, 0.773, 24.625], [8.832, 6.796, 19.166], [1.739, 2.455, 20.944], [5.27, 2.401, 20.992], [2.378, 0.429, 16.931], [8.883, 6.906, 17.079], [3.572, 8.862, 22.618], [7.284, 1.552, 14.774], [8.814, 7.458, 23.106], [9.167, 6.016, 15.65], [5.533, 4.756, 17.592], [3.921, 1.302, 16.011], [4.002, 4.636, 16.947], [2.229, 7.506, 17.304], [8.702, 1.454, 17.094], [7.325, 0.844, 16.182], [7.121, 10.419, 18.842], [6.975, 2.428, 19.06], [6.99, 7.922, 18.828], [3.542, 2.74, 12.722], [10.308, 3.48, 17.017], [1.948, 2.058, 13.06], [0.742, 0.542, 17.014], [3.774, 2.256, 18.888], [0.803, 4.724, 17.214], [4.496, 1.84, 13.651], [9.065, 4.275, 15.981], [0.4, 7.969, 16.76], [0.168, 9.783, 16.111], [0.124, 6.588, 15.213], [4.448, 9.769, 18.674], [3.669, 5.988, 15.795], [3.828, 4.468, 13.05], [8.056, 6.452, 14.385]]}, "structure_after_r2SCAN": {"cell_angstrom": [10.5, 10.5, 30.0], "elements": "O O O O O Si O Si O O O O Si O Si O Si O Si O O O O Si O Si Si Si O Si O O O Si O Si Si O Si Si O O Si O O Si O Si O O O O O O O Si Si O O O O Si O O O O O O Si O O Si O Hf O O O O Hf Hf O O Hf O O Hf O O Hf O Hf O O O O O Hf O Hf O O O O O O O Hf O O O Hf Hf Hf O O Hf O Hf Hf O O O Hf Hf Hf O O O O O O Hf Hf Hf O O Hf O O O O O O Hf V O Mg V O O V O O O V V O V O O O O Mg O O O O O O", "tags": "0001011101010110011000000001011011100000001011011100110001011111101111011222212112112211212122221211222212212112211212122211112221121112111112121111111111111111111111111", "positions_angstrom": [[1.98, 3.914, 8.132], [7.871, 2.614, 8.25], [5.545, 5.747, 6.754], [4.744, 7.812, 10.211], [4.013, 0.08, 6.173], [0.761, 1.92, 12.002], [3.83, 2.736, 10.879], [0.365, 5.05, 11.686], [9.98, 6.447, 5.372], [4.384, 5.372, 18.412], [4.756, 4.007, 8.521], [7.32, 5.284, 12.643], [0.583, 4.335, 8.861], [6.884, 9.326, 10.327], [4.024, 8.539, 11.462], [0.914, 9.46, 9.111], [7.845, 2.907, 6.634], [0.171, 3.443, 11.845], [2.037, 10.491, 9.762], [8.814, 4.104, 6.113], [8.344, 1.584, 5.799], [6.611, 7.559, 8.431], [1.002, 4.284, 5.718], [5.262, 9.753, 6.79], [1.362, 9.98, 6.597], [8.335, 0.04, 6.321], [10.143, 5.045, 6.212], [8.426, 1.316, 12.105], [5.351, 8.254, 6.166], [4.76, 7.895, 16.437], [9.973, 1.155, 12.627], [2.798, 0.661, 8.425], [9.685, 6.059, 12.121], [6.832, 9.228, 11.953], [7.545, 2.65, 12.444], [9.176, 7.733, 6.01], [5.084, 4.227, 6.952], [10.095, 8.07, 7.307], [2.203, 3.553, 6.544], [0.196, 9.522, 7.662], [6.27, 3.27, 6.384], [4.989, 9.603, 8.377], [7.281, 4.028, 11.636], [9.394, 0.018, 7.576], [8.596, 1.409, 10.47], [4.49, 4.048, 10.111], [2.123, 1.965, 6.239], [3.183, 5.715, 12.113], [7.594, 0.01, 12.548], [3.566, 5.314, 10.572], [6.756, 10.362, 6.661], [8.835, 9.25, 5.392], [3.434, 7.306, 12.344], [5.235, 9.224, 12.329], [10.26, 2.956, 9.034], [2.582, 0.539, 6.826], [6.294, 7.138, 6.883], [2.974, 9.63, 10.822], [7.734, 7.048, 6.202], [5.342, 9.286, 15.848], [8.384, 4.059, 10.432], [8.33, 6.509, 12.889], [7.629, 7.887, 12.425], [1.643, 5.501, 12.534], [1.299, 1.139, 10.667], [10.331, 5.324, 7.814], [5.899, 4.143, 10.856], [0.753, 5.256, 10.145], [8.762, 2.727, 9.562], [6.047, 7.716, 17.476], [3.7, 4.014, 6.135], [5.83, 8.611, 9.338], [4.72, 7.711, 19.586], [2.972, 7.933, 23.061], [6.469, 1.25, 24.589], [1.221, 1.564, 22.763], [6.468, 4.057, 24.527], [3.095, 5.382, 20.522], [9.972, 2.683, 23.056], [6.549, 1.556, 19.29], [9.987, 3.163, 20.862], [2.969, 1.25, 24.584], [4.616, 4.018, 20.25], [10.063, 10.801, 20.665], [6.473, 9.31, 24.535], [6.472, 7.934, 23.066], [2.696, 8.107, 20.909], [1.259, 8.378, 18.753], [4.722, 10.599, 24.161], [1.111, 0.612, 18.658], [1.223, 10.601, 24.159], [8.578, 5.891, 19.629], [4.721, 1.565, 22.769], [9.972, 6.498, 24.586], [6.466, 6.497, 24.589], [8.225, 9.342, 22.584], [9.886, 1.718, 19.177], [1.221, 6.817, 22.767], [6.863, 9.596, 17.232], [6.722, 8.136, 20.932], [2.97, 6.497, 24.582], [4.721, 6.817, 22.766], [2.968, 4.057, 24.522], [8.22, 6.818, 22.774], [8.438, 10.066, 16.057], [4.714, 4.087, 22.572], [1.218, 5.346, 24.151], [6.531, 10.738, 20.88], [1.221, 9.337, 22.581], [11.39, 5.925, 19.563], [1.4, 4.192, 20.507], [4.717, 5.347, 24.153], [6.47, 2.683, 23.06], [11.288, 3.363, 18.664], [6.246, 5.278, 20.43], [8.222, 10.6, 24.165], [4.983, 3.718, 16.105], [2.97, 2.682, 23.053], [8.258, 9.606, 20.516], [2.974, 9.308, 24.53], [9.97, 4.059, 24.525], [1.216, 4.088, 22.568], [2.897, 6.934, 19.201], [6.603, 6.864, 19.241], [1.403, 9.724, 20.393], [1.78, 2.598, 16.173], [8.219, 4.091, 22.574], [8.221, 1.568, 22.775], [9.973, 9.309, 24.538], [6.739, 1.318, 16.968], [3.155, 10.586, 20.419], [8.219, 5.348, 24.158], [8.024, 4.202, 20.51], [4.81, 9.529, 20.463], [9.926, 8.224, 20.856], [9.976, 1.251, 24.586], [9.973, 7.235, 19.105], [2.918, 2.93, 20.888], [6.412, 2.869, 20.942], [3.305, 0.72, 17.079], [9.965, 7.303, 17.031], [4.73, 9.341, 22.579], [8.44, 1.936, 14.75], [9.972, 7.936, 23.066], [10.062, 6.398, 15.572], [6.813, 5.262, 17.522], [4.822, 1.936, 16.835], [5.275, 5.147, 16.87], [3.307, 7.874, 17.183], [9.867, 1.83, 17.078], [8.432, 1.292, 16.191], [8.274, 10.882, 18.864], [8.146, 2.903, 19.031], [8.104, 8.37, 18.777], [3.647, 2.798, 12.668], [11.523, 3.912, 16.973], [2.054, 2.071, 12.989], [1.679, 0.904, 16.978], [4.958, 2.658, 18.766], [2.076, 5.114, 17.129], [4.718, 1.966, 13.469], [10.218, 4.692, 16.001], [1.449, 8.295, 16.636], [1.157, 10.133, 16.064], [0.952, 7.015, 15.011], [5.571, 10.262, 18.659], [4.861, 6.444, 15.681], [3.92, 4.536, 13.013], [8.708, 6.627, 14.475]]}, "run_times": ["melt and quench of 2 cells with the learned potential PET-MAD, 64 runs (169 atoms): 4,422 to 5,879 s each on 4 vCPUs (AMD EPYC).", "r²SCAN relaxation, 128 runs (169 atoms): 109 to 1,428 s each on 16 vCPUs (AMD EPYC, Intel Xeon).", "HSE06 single point, 4 runs (169 atoms): 686 to 1,022 s each on 16 vCPUs (AMD EPYC)."]}